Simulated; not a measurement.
{"formula": "Ti2FeSb", "space_group": "P2_1/m", "property": "magnetic ground state among collinear orders", "method": {"name": "r²SCAN", "program": "dft", "known_error": "On metals of V to Ni other than oxides and halides in our tests, it told rightly whether a magnet has a net moment or is an antiferromagnet in 82 of 96, made strong magnets' net moments 14% too large on average, and gave moments to 13 of 22 that have no magnetic order. Its competing phases and elements may have used any of our builds. Put on one zero, their energies agreed within 0.13 meV per atom in nine of ten, but about one magnetic run in fifty ended in another state."}, "notes": ["The moments are spins alone, and a site's is that within a sphere whose radius is about 0.4 of its atom's shortest bond.", "A label such as Ti1 counts that element's sites, in the structure's order.", "The values with spin–orbit coupling rest on a further run, with no atom moved and the spins started along c. All the others leave it out.", "r²SCAN puts the magnetic metals Cr, Fe and Co too low in energy beside many of their compounds, so one that has been made can seem unstable, most of all where that element is among its competing phases.", "Plain r²SCAN's moments in the antiferromagnetic metals that we tested were about right where the measured ones are large, but 1 to 2 μB too high where those are about 2 μB or less. Plain r²SCAN also gives moments, small or large, to many metals that have no magnetic order."], "caution": "Some of these results are doubtful; see the notes after them.", "structure": {"cell": {"a": 5.563, "b": 4.338, "c": 6.477, "beta": 122.09}, "sites": [["Ti", "2e", 0.2137, 0.25, 0.3777], ["Ti", "2e", 0.7467, 0.25, 0.9002], ["Fe", "2e", 0.1349, 0.25, 0.8261], ["Sb", "2e", 0.6606, 0.25, 0.3011]], "relaxed_in": "r²SCAN", "starting_structure": "a guess, made by putting other elements into a structure that a learned potential had relaxed, and scaling its cell"}, "values": {"magnetic_order": "antiferromagnetic", "kind_of_order_is_decided_in_this_method": true, "net_moment_μB_per_formula_unit": 0.0, "site_moments_μB": {"Ti1": [0.13, -0.13], "Ti2": [0.47, -0.47], "Fe": [2.31, -2.31]}, "with_spin_orbit": {"sizes_of_spin_moments_μB": {"Ti": {"from": 0.13, "to": 0.47}, "Fe": 2.31}}, "without_it_on_the_same_k_points": {"sizes_of_spin_moments_μB": {"Ti": {"from": 0.13, "to": 0.47}, "Fe": 2.31}}, "list_of_orders_from_another_structure_or_filling": [{"order": "the ground state's order (spins opposed in half of the Fe–Fe pairs at 3.95 Å, half at 4.07 Å, half at 4.25 Å and none at 5.56 Å)", "energy_meV_per_magnetic_atom": -57}, {"order": "spins opposed in half of the Fe–Fe pairs at 3.95 Å, half at 4.07 Å, half at 4.25 Å and all at 5.56 Å", "energy_meV_per_magnetic_atom": -47}, {"order": "spins opposed in none of the Fe–Fe pairs at 3.95 Å, none at 4.07 Å, all at 4.25 Å and none at 5.56 Å", "energy_meV_per_magnetic_atom": -39}, {"order": "spins opposed in all of the Fe–Fe pairs at 3.95 Å, all at 4.07 Å, all at 4.25 Å and none at 5.56 Å", "energy_meV_per_magnetic_atom": -35}, {"order": "parallel spins on Fe with Ti2 opposed", "energy_meV_per_magnetic_atom": 0}]}, "ground_state": {"method": "r²SCAN", "program": "dft", "energy_above_hull_meV_per_atom": 137}, "notes_on_the_results": {"notes": ["By their coarse meshes of k-points, the list's energies can be several meV off.", "The runs in the list of orders had another structure, spin state or filling of the orbitals than the ground state, so their energies don't measure the coupling of its spins.", "The crystal's relaxation moved far from the starting structure.", "Spins are opposed in half of the Fe–Fe pairs at 3.95 Å and in half at 4.07 Å. The spins form alternating (011) layers, 3.4 Å apart.", "This is the lowest state found from 32 collinear starts. The list's distances and energies, per Fe, are from rougher runs with fewer k-points, on one structure close to the final one. With the two compared states relaxed and with the full k-points, this state lies 48 meV per Fe below the state whose large Fe spins are parallel. The list leaves out further states, from −24 up.", "Parallel spins gain 27 meV per Fe in another structure, to which an opposed order led, and the comparison allows for that.", "In its magnetic order, a distortion strains the crystal by up to 0.3% and shifts atoms by up to 0.03 Å, which is averaged out in the structure that is given."]}}